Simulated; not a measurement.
{"formula": "C18H12N4O4", "space_group": "P-1", "property": "orbital make-up of the electronic states", "method": {"name": "r²SCAN+rVV10, with Löwdin's projections of the states", "program": "our DFT code", "known_error": "In our tests on 61 crystals, our DFT code and VASP agreed within 0.05 eV on a centre and 1 point on a share nine times in ten, but another choice of orbitals often changes a share by 10 to 60% of itself, and typically moves a centre by 0.1 eV, or by 0.3 for an early metal's d and 0.7 for a metal's p."}, "notes": ["Our DFT code projects the states on free atoms' orbitals, made orthogonal by Löwdin's method, and our own script averages over energy, so counts and shares are approximate.", "A shell's centre is the mean energy of the middle 80% of its filled states, over all its element's atoms, and its marks are the means around their 10% and 90% points. Its count includes its share of the bonds, so a formally empty shell has one too.", "Energies are from the valence-band top, and states are counted down to −12 eV. A shell may have gaps between its marks, so its centre is a mean and needn't be a level. Weight in a distant band can pull a mark far out, and the centre too.", "The shares of the highest filled and the lowest empty state are means over any states that are degenerate with them. Those within 0.3 eV can differ, since a flatter band nearby can outweigh that state.", "The rest of the states lies in shells that aren't named, such as most elements' outer s, or in no orbital, as between the atoms.", "The remaining notes are on the crystal's structure and ground state.", "In a crystal of molecules, the gap in r²SCAN+rVV10 was typically 35 to 45% narrower than by G₀W₀ in our tests."], "caution": "Some of these results are doubtful; see the notes after them.", "structure": {"cell": {"a": 7.238, "b": 8.963, "c": 12.708, "alpha": 100.6, "beta": 93.98, "gamma": 116.46}, "sites": [["C", "2i", 0.1333, -0.0013, 0.2241], ["C", "2i", 0.1415, 0.9046, 0.298], ["C", "2i", 0.2005, 0.1738, 0.2619], ["C", "2i", 0.2103, 0.9779, 0.4091], ["C", "2i", 0.2156, 0.4382, 0.1998], ["C", "2i", 0.2136, 0.8719, 0.4867], ["C", "2i", 0.2263, 0.2666, 0.0794], ["C", "2i", 0.2476, 0.5383, 0.6415], ["C", "2i", 0.2614, 0.5369, 0.0188], ["C", "2i", 0.2626, 0.4764, 0.91], ["C", "2i", 0.2706, 0.2527, 0.3721], ["C", "2i", 0.2732, 0.1543, 0.4447], ["C", "2i", 0.2743, 0.6981, 0.0555], ["C", "2i", 0.2735, 0.5782, 0.8375], ["C", "2i", 0.2839, 0.7963, 0.9814], ["C", "2i", 0.2837, 0.7404, 0.8714], ["C", "2i", 0.2968, 0.8495, 0.7935], ["C", "2i", 0.3508, 0.2053, 0.6413], ["H", "2i", 0.0971, 0.8581, 0.5399], ["H", "2i", 0.0733, 0.9379, 0.1386], ["H", "2i", 0.0903, 0.7684, 0.2694], ["H", "2i", 0.1664, 0.7826, 0.7248], ["H", "2i", 0.1803, 0.7438, 0.4432], ["H", "2i", 0.2564, 0.3527, 0.8809], ["H", "2i", 0.2792, 0.7461, 0.1407], ["H", "2i", 0.294, 0.9665, 0.8337], ["H", "2i", 0.2939, 0.9219, 0.0094], ["H", "2i", 0.3209, 0.3883, 0.4024], ["H", "2i", 0.3656, 0.9287, 0.54], ["H", "2i", 0.4411, 0.8868, 0.759], ["O", "2i", 0.2021, 0.5373, 0.2717], ["O", "2i", 0.2278, 0.1625, 0.0066], ["O", "2i", 0.2249, 0.5466, 0.5512], ["O", "2i", 0.3703, 0.1941, 0.7313], ["N", "2i", 0.1973, 0.2718, 0.1888], ["N", "2i", 0.2483, 0.4343, 0.0911], ["N", "2i", 0.2757, 0.5124, 0.7298], ["N", "2i", 0.3405, 0.2383, 0.5541]], "relaxed_in": "r²SCAN+rVV10", "starting_structure": "a measured one from the Crystallography Open Database"}, "values": {"filled_shells": {"C 2p": {"electrons_per_atom": 2.6, "centre_eV": -5.46, "lower_mark_eV": -9.8, "upper_mark_eV": -1.4}, "H 1s": {"electrons_per_atom": 0.7, "centre_eV": -5.67, "lower_mark_eV": -10.2, "upper_mark_eV": -3.5}, "O 2p": {"electrons_per_atom": 4.5, "centre_eV": -5.19, "lower_mark_eV": -7.8, "upper_mark_eV": -2.1}, "N 2p": {"electrons_per_atom": 3.5, "centre_eV": -5.55, "lower_mark_eV": -11.1, "upper_mark_eV": -1.6}}, "shares_within_0.3_eV_of_the_valence_band_top_percent": {"C 2p": 67, "N 2p": 26, "H 1s": 3, "O 2p": 3, "the rest": 1}, "shares_within_0.3_eV_of_the_conduction_band_bottom_percent": {"C 2p": 72, "O 2p": 23, "H 1s": 1, "N 2p": 1, "the rest": 4}, "shares_of_the_highest_filled_state_percent": {"C 2p": 65, "N 2p": 29, "H 1s": 4, "O 2p": 1, "the rest": 1}, "shares_of_the_lowest_empty_state_percent": {"C 2p": 70, "O 2p": 25, "H 1s": 1, "the rest": 4}}, "ground_state": {"method": "r²SCAN+rVV10", "program": "our DFT code", "energy_above_hull_meV_per_atom": 252, "magnetic_order": "none"}, "notes_on_the_results": {"notes": ["What a shell has below the lowest energy that is counted, as in the 2s bands of N, O and F, is left out, so its count can be short. That limit may run through a band here, so the marks and centres of H 1s and N 2p may depend on it.", "The remaining notes are on the crystal's structure and ground state.", "Its volume ends 7% smaller than in the measured structure from which it began. The calculation leaves out thermal and zero-point expansion."]}, "run_times": {"this_property": ["Our DFT code, r²SCAN+rVV10 single point with density of states (76 atoms, 48 k-points, 315-point k-mesh for the density of states): 4.0 min on 16 vCPUs (Intel Xeon)."]}}